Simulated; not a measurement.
{"formula": "Rb2MgNp3O12", "space_group": "C2/m", "property": "relaxed structure and formation energy", "method": {"name": "r²SCAN+U (U = 1 eV on Np)", "program": "dft", "known_error": "On 18 oxides and halides of Np and Pu in our tests, each left out of the fit of its elements' energies, it missed measured formation enthalpies by 0.04 eV per atom on average, but, partly against estimated enthalpies, it put some halides 0.05 to 0.27 too low."}, "notes": ["A learned potential took the relaxation's first steps, and DFT finished it. No distortion of lower symmetry was looked for, except any that an order of spins or orbitals brings, so the crystal may be unstable against one.", "The values with spin–orbit coupling rest on a further run, with no atom moved and the spins started along c. All the others leave it out.", "The hull is built from a list of measured and predicted phases of these elements, in the same method. Most of those were relaxed by a learned potential and then loosely by DFT, which in a few left the potential's cell as it was.", "The energies of the metals with a U, and of O₂, F₂ and Cl₂, each have a shift that is fitted to measured formation enthalpies.", "A label such as Np1 counts that element's sites, in the structure's order.", "The formation energy is relative to bcc Rb, hcp Mg, Np's fitted energy and O₂'s fitted energy.", "Our list of phases has no other structure of this formula, so none was compared.", "The moments on neptunium are the spins alone, without the orbital moment, which opposes the spin and is usually as large or larger. The real moments on neptunium, and their order, may be quite different, or they may vanish.", "Neptunium has no stable isotope, so this crystal is radioactive.", "The formation energy isn't corrected for spin–orbit coupling.", "In our tests on NpO₂ and PuO₂, the gap in r²SCAN+U was 0.9 to 1.4 eV too narrow (against the measured gaps in McCleskey et al., J. Appl. Phys. 113, 013515, 2013).", "With spin–orbit coupling a gap in r²SCAN+U is usually too narrow, so it needn't be nearer the real one than the gap without.", "r²SCAN+U can choose the wrong magnetic order, or give one to a crystal that really has none.", "With a U, an order of the f orbitals can distort a crystal far more than it really does."], "caution": "Some of these results are doubtful; see the notes after them.", "values": {"formation_energy_eV_per_atom": -2.644, "energy_above_hull_meV_per_atom": 60, "band_gap_eV": 1.45, "gap_is_direct": true, "least_direct_gap_eV": 1.45, "density_g_per_cm3": 5.85, "volume_Å3_per_atom": 17.31, "magnetic_order": "ferromagnetic", "kind_of_order_is_decided_in_this_method": false, "net_moment_μB_per_formula_unit": 1.0, "band_gap_with_spin_orbit_eV": 1.03, "dimensions_of_bonding": 3, "is_polar": false, "nearest_neighbours_Å": {"Np–O": 1.85, "Mg–O": 2.05, "Rb–O": 3.23}, "neighbours": {"Rb": "10 O at 3.23 to 3.78 Å [4 more O at 3.90 to 3.91 Å]", "Mg": "6 O (2 at 2.05 and 4 at 2.06 Å) [MgO₆ octahedron]", "Np1": "6 O (2 at 1.85 and 4 at 2.18 Å, the nearest two 180° apart) [NpO₆ octahedron, uneven bonds]", "Np2": "6 O (2 at 1.85, 2 at 2.06 and 2 at 2.12 Å) [NpO₆ octahedron, uneven bonds]", "O1 and O3": "1 Np at 1.85 Å, 1 Mg at 2.05 to 2.06 Å and 1 Rb at 3.28 to 3.42 Å", "O2": "2 Np at 2.12 Å (138° apart) and 3 Rb (1 at 3.38, 1 at 3.61 and 1 at 3.78 Å)", "O4": "2 Np at 2.06 and 2.18 Å (136° apart) and 2 Rb at 3.23 and 3.59 Å"}, "shortest_distances_of_other_pairs_Å": {"Mg–Np": 3.66, "Np–Np": 3.93}, "lowest_mixture_of_other_formulas": [{"formula": "Rb2Np2O7", "space_group": "Imma", "share_of_atoms": 0.611, "formation_energy_eV_per_atom": -2.801, "structure_is_by_analogy": true}, {"formula": "MgNpO4", "space_group": "Cmmm", "share_of_atoms": 0.333, "formation_energy_eV_per_atom": -2.975, "structure_is_by_analogy": true}, {"formula": "O2", "share_of_atoms": 0.056}], "energy_above_that_mixture_meV_per_atom": 60}, "structure": {"cell": {"a": 12.486, "b": 7.922, "c": 7.32, "beta": 120.6}, "sites": [["Rb", "4i", 0.3674, 0, 0.6135], ["Mg", "2a", 0, 0, 0], ["Np", "2c", 0, 0, 0.5], ["Np", "4e", 0.25, 0.25, 0], ["O", "4i", 0.0625, 0, 0.3185], ["O", "4i", 0.3202, 0, 0.0604], ["O", "8j", 0.1277, 0.1885, 0.0596], ["O", "8j", 0.1324, 0.1988, 0.683]], "relaxed_in": "r²SCAN+U (U = 1 eV on Np)", "before_relaxation": {"source": "a calculated one from the Alexandria database", "space_group": "R-3m", "cell": {"a": 7.912, "c": 17.791}, "sites": [["Rb", "6c", 0, 0, 0.3746], ["Mg", "3a", 0, 0, 0], ["Np", "9d", 0.5, 0, 0.5], ["O", "18h", 0.1271, 0.8729, 0.9349], ["O", "18h", 0.1291, 0.8709, 0.1917]]}}, "notes_on_the_results": {"notes": ["The crystal's relaxation began in space group R-3m with 18 atoms in the primitive cell, and didn't keep that symmetry.", "Through its 6 O, Mg shares corners with 6 Np. Through its 6 O, each Np shares corners with 2 Mg and 4 Np (Np–O–Np 136 to 138°). That count leaves out Rb.", "The magnetic order is undecided, since the lowest states are too close to rank with confidence. The spins lie 7.3 Å or more apart and hardly couple, so they would be paramagnetic at all but the lowest temperatures.", "Occupations of the f shells' natural orbitals, out of 1 for each spin, with U = 1 eV on Np: Np2, 0.54, 0.35, 0.29, 0.23, 0.22, 0.18, 0.00 in both spins; Np1, majority 1.00, 0.55, 0.27, 0.26, 0.16 × 2, 0.08 and minority 0.48, 0.22, 0.21, 0.14, 0.13, 0.08, 0.00. These 5f orbitals are found without spin–orbit coupling, which would mix them, so the real states are combinations of them.", "The electrons with a U may settle in several states, and this is the lowest that a search found in this cell. The orbitals with a U have less symmetry than the starting structure, and the atoms were free to follow.", "The band gap is direct, at Γ. Both edges of the gap belong to the minority spin."]}, "run_times": {"relaxation_and_ground_state": ["The learned potential PET-OMat, first guess at the structure, which DFT may not use (18 atoms): 7 s on 4 vCPUs (Intel Xeon).", "r²SCAN+U single point, 12 runs (18 atoms): from 22 s (24 k-points, spin-polarised, light settings) to 91 s (36 k-points, spin-polarised, light settings) on 4 vCPUs, summing to 10 min.", "r²SCAN+U single point, 12 runs (spin-polarised): from 20 s (18 atoms, 48 k-points, light settings) to 1.9 min (36 atoms, 72 k-points) on 16 vCPUs, summing to 9.8 min.", "r²SCAN+U search for the lowest filling of the orbitals, 3 runs (18 atoms, 2×2×2 k-mesh, spin-polarised, light settings): 64 s to 4.1 min each on 4 vCPUs, summing to 7.9 min.", "r²SCAN+U relaxation, 2 runs (18 atoms, spin-polarised): 4.5 min (4×4×4 k-mesh, 8 steps) and 8.6 min (3×3×3 k-mesh, 31 steps) on 16 vCPUs (Intel Xeon).", "r²SCAN+U single point with band energies, 3 runs (18 atoms, spin-polarised): from 24 s (24 k-points, bands at 15 k-points) to 1.8 min (144 k-points, bands at 91 k-points) on 16 vCPUs (Intel Xeon), summing to 3.7 min.", "r²SCAN+U+SOC single point with band energies, 2 runs (18 atoms, 24 k-points): 4.4 min (bands at 15 k-points) and 16 min (with a search for the band edges over many further k-points) on 16 vCPUs (Intel Xeon).", "Together these used 14 vCPU-hours."]}}